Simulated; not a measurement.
{"formula": "CoSnF4", "space_group": "C2", "property": "Bader charges", "method": {"name": "r²SCAN+U (U = 2.3 eV on Co), with Bader's analysis of the density", "program": "our DFT code", "known_error": "In our tests on over 100 crystals, our DFT code's and VASP's mean charges of an element differed by 0.01 e in the median, and by about 0.3 e at most, in perchlorates, where our DFT code's match a calculation with all the electrons."}, "notes": ["A Bader charge is not an oxidation state: in a salt it's usually smaller, and in an alloy it also counts how the atoms share the space.", "Our own script averages the atoms' charges, and gives any maximum of the density on a bond between two like atoms of a non-metal or metalloid to those atoms.", "The values leave out spin–orbit coupling.", "The remaining notes are on the crystal's structure and ground state.", "In our tests on five chlorides and bromides, the gap in r²SCAN with a U was up to 1.5 eV too narrow. We have tested no fluoride, whose gap may be several eV too narrow.", "r²SCAN+U can choose the wrong magnetic order, or give one to a crystal that really has none."], "values": {"mean_charges_e": {"Co": 1.56, "Sn": 1.6, "F": -0.79}, "mean_basin_volumes_Å3": {"Co": 9.4, "Sn": 22.2, "F": 14.0}}, "structure": {"cell": {"a": 13.467, "b": 5.591, "c": 4.905, "beta": 108.38}, "sites": [["Co", "2a", 0, 0, 0], ["Co", "2b", 0, 0.4687, 0.5], ["Sn", "4c", 0.2103, 0.6268, 0.2298], ["F", "4c", 0.0582, 0.7259, 0.2908], ["F", "4c", 0.0651, 0.2404, 0.2975], ["F", "4c", 0.1402, 0.4608, 0.8345], ["F", "4c", 0.1533, 0.9355, 0.9776]], "relaxed_in": "r²SCAN+U (U = 2.3 eV on Co)", "starting_structure": "a calculated one from the Alexandria database"}, "ground_state": {"method": "r²SCAN+U", "program": "our DFT code", "energy_above_hull_meV_per_atom": 48, "magnetic_order": "ferrimagnetic"}, "notes_on_the_results": {"notes": ["The remaining notes are on the crystal's structure and ground state.", "Its opposed Co moments are equal, as in an antiferromagnet, and it counts as ferrimagnetic only because no symmetry relates their sites."]}, "run_times": {"this_property": ["Our DFT code, r²SCAN+U single point with Bader charges (12 atoms, 240 k-points, spin-polarised): 40 s on 16 vCPUs (AMD EPYC)."]}}